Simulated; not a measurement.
{"formula": "Bi8Se3", "space_group": "R-3m", "property": "surface energy and work function", "of": {"face": "(1 0 -1 1)", "termination": "Bi, with Bi at 0.32 Å and Se at 0.62 Å beneath it as cut"}, "method": {"name": "r²SCAN+rVV10 on a slab", "program": "dft", "known_error": "In our r²SCAN tests, work functions were 0.2 eV too low on average and up to 0.7 (37 faces of 16 crystals), and five elements' mean surface energies within 21% of measurement; compounds' are untested."}, "notes": ["The surface stress is rough: in our test on one face of a metal, it went from 0.8 to 1.9 N/m with the mesh and the thickness.", "Layers, chains or molecules can stay where the learned potential left them, with forces under the limit, so the outer atoms' moves are unsure.", "The cut breaks 6.4 Bi–Se (2.91 to 3.09 Å) and 3.2 Bi–Bi (3.03 Å) bonds per nm², besides 4.2 Bi–Bi (3.62 Å) and 2.1 Bi–Se (3.49 Å) contacts, for the two new faces together.", "The slab is bare and stoichiometric. A learned potential (PET-OMat) chose its cut and starting positions, from which r²SCAN+rVV10 relaxed it, with its middle held. A reconstruction may have been missed, and no other thickness was tried.", "The values leave out spin–orbit coupling."], "caution": "Some of these results are doubtful; see the notes after them.", "values": {"surface_energy_J_per_m2": 0.69, "work_function_eV": 4.1, "tensile_surface_stress_averaged_over_directions_N_per_m": 0.3, "outer_atoms_move_out_from_slab_middle_A": {"Bi": 0.07}}, "structure": {"cell": {"a": 4.368, "c": 64.606}, "sites": [["Bi", "6c", 0, 0, 0.0873], ["Bi", "6c", 0, 0, 0.1797], ["Bi", "6c", 0, 0, 0.3609], ["Bi", "6c", 0, 0, 0.4467], ["Se", "3a", 0, 0, 0], ["Se", "6c", 0, 0, 0.2833]], "relaxed_in": "r²SCAN+rVV10", "starting_structure": "a calculated one, made by putting other elements into a structure from the Materials Project or the Crystallography Open Database and relaxing it with the learned potential PET-OMat", "slab": {"atoms": 33, "thickness_A": 11.3, "surface_cell": {"a": 4.37, "b": 21.68, "gamma": 95.8}}}, "ground_state": {"method": "r²SCAN+rVV10", "program": "dft", "energy_above_hull_meV_per_atom": 7, "magnetic_order": "none"}, "notes_on_the_results": {"notes": ["Relaxing moves Se atoms by up to 1.6 Å, so the values are of a face that has rearranged, and may no longer end as it was cut.", "Another cut of this face gives 0.61 J/m².", "The remaining notes are on the crystal's structure and ground state.", "The ground state's bands, in r²SCAN+rVV10, touch or overlap only slightly, and that functional can close a real gap.", "Spin–orbit coupling takes the ground state's density of states at the Fermi level from 0.06 to 0.13 per eV per atom."]}, "run_times": {"this_property": ["The learned potential PET-OMat, first guess at the structure, which DFT may not use (11 atoms): 7 s on 4 vCPUs (AMD EPYC).", "The learned potential PET-OMat, screening and relaxations of candidate slabs, 3 runs (at most 128 atoms): from 74 s (1 face) to 6.2 min (15 faces) on 16 vCPUs, summing to 9.7 min.", "r²SCAN+rVV10 relaxation in a fixed cell, 7 runs (cell with vacuum): from 19 s (11 atoms, 81 k-points, 5 steps) to 11 min (66 atoms, 10 k-points, 12 steps) on 16 vCPUs, summing to 19 min.", "r²SCAN+rVV10 single point, 11 runs: from 6 s (11 atoms, 169 k-points, cell with vacuum) to 5.9 min (66 atoms, 21 k-points, cell with vacuum) on 16 vCPUs, summing to 14 min.", "Together these used 11 vCPU-hours.", "These runs were for 7 cuts of its faces together."]}}